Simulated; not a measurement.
{"formula": "LaPtAuGa2", "space_group": "P4/nmm", "property": "relaxed structure and formation energy", "method": {"name": "r²SCAN", "program": "dft", "known_error": "On alloys and other crystals with few anions or none in our tests, it missed measured formation enthalpies by 0.05 eV per atom and volumes by 1.5% on average. Its competing phases and elements may have used any of our builds. Put on one zero, their energies agreed within 0.13 meV per atom in nine of ten, but about one magnetic run in fifty ended in another state."}, "notes": ["A learned potential took the relaxation's first steps, and DFT finished it. No distortion of lower symmetry was looked for, except any that an order of spins or orbitals brings, so the crystal may be unstable against one.", "The values with spin–orbit coupling rest on a further run, with no atom moved. All the others leave it out.", "The hull is built from a list of measured and predicted phases of these elements, in the same method. Most of those were relaxed by a learned potential and then loosely by DFT, which in a few left the potential's cell as it was.", "In our tests the cohesive energies of 22 transition metals missed by 0.4 eV per atom on average, and a compound carries its elements' errors in proportion.", "The states at the Fermi level are averaged over about 0.1 eV.", "A label such as Ga1 counts that element's sites, in the structure's order.", "The formation energy is relative to double hcp La, fcc Pt, fcc Au and α-Ga."], "structure": {"origin_choice": 2, "cell": {"a": 4.402, "c": 10.414}, "sites": [["La", "2c", 0.25, 0.25, 0.2468], ["Pt", "2a", 0.75, 0.25, 0], ["Au", "2c", 0.25, 0.25, 0.6354], ["Ga", "2b", 0.75, 0.25, 0.5], ["Ga", "2c", 0.25, 0.25, 0.8804]], "relaxed_in": "r²SCAN", "before_relaxation": {"source": "a calculated one from the Open Quantum Materials Database", "space_group": "P4/nmm", "origin_choice": 2, "cell": {"a": 4.433, "c": 10.463}, "sites": [["La", "2c", 0.25, 0.25, 0.2461], ["Pt", "2a", 0.75, 0.25, 0], ["Au", "2c", 0.25, 0.25, 0.6372], ["Ga", "2b", 0.75, 0.25, 0.5], ["Ga", "2c", 0.25, 0.25, 0.8807]]}}, "values": {"formation_energy_eV_per_atom": -0.898, "energy_above_hull_meV_per_atom": 39, "cohesive_energy_eV_per_atom": 4.64, "band_gap_eV": 0.0, "states_at_fermi_level_per_eV_per_atom": 0.49, "unenhanced_sommerfeld_coefficient_mJ_per_K2_per_mol_of_atoms": 1.16, "density_g_per_cm3": 11.03, "volume_Å3_per_atom": 20.18, "magnetic_order": "none", "formation_energy_with_spin_orbit_eV_per_atom": -0.904, "band_gap_with_spin_orbit_eV": 0.0, "states_at_fermi_level_with_spin_orbit_per_eV_per_atom": 0.5, "dimensions_of_bonding": 3, "is_polar": false, "nearest_neighbours_Å": {"Pt–Ga": 2.53, "Au–Ga": 2.55, "La–Au": 3.35}, "neighbours": {"La": "4 Au at 3.35 Å, 8 Ga (4 at 3.38 and 4 at 3.43 Å) and 4 Pt at 3.38 Å", "Pt": "4 Ga at 2.53 Å, 4 Pt at 3.11 Å and 4 La at 3.38 Å [distorted cuboctahedron]", "Au": "5 Ga (1 at 2.55 and 4 at 2.61 Å) and 4 La at 3.35 Å", "Ga1": "4 Au at 2.61 Å, 4 Ga at 3.11 Å and 4 La at 3.43 Å [distorted cuboctahedron]", "Ga2": "4 Pt at 2.53 Å, 1 Au at 2.55 Å and 4 La at 3.38 Å"}, "lowest_mixture_of_other_formulas": [{"formula": "La2Pt3Ga5", "space_group": "Ibam", "share_of_atoms": 0.634, "formation_energy_eV_per_atom": -1.019, "structure_is_from": "Alexandria"}, {"formula": "La14Au51", "space_group": "P-6", "share_of_atoms": 0.17, "formation_energy_eV_per_atom": -0.712, "structure_is_from": "the Materials Project"}, {"formula": "LaAu2Ga2", "space_group": "P4/nmm", "share_of_atoms": 0.167, "formation_energy_eV_per_atom": -0.76, "structure_is_from": "Alexandria"}, {"formula": "LaPt3Ga5", "space_group": "Pnma", "share_of_atoms": 0.029, "formation_energy_eV_per_atom": -0.878, "structure_is_by_analogy": true}], "energy_above_that_mixture_meV_per_atom": 21}, "notes_on_the_results": {"notes": ["The crystal lies 39 meV per atom above another structure of this formula, one from OQMD in space group P4/nmm too but with its atoms arranged differently. That structure has a formation energy of −0.938 eV per atom and 20.2 Å³ per atom, and is listed with 10 atoms in its primitive cell. On its own mesh of k-points, that structure's gap is zero in r²SCAN.", "No lower state came from starting with parallel or opposed spins."]}, "run_times": {"relaxation_and_ground_state": ["The learned potential PET-MAD, first guess at the structure, which DFT may not use (10 atoms): 10 s on 4 vCPUs (AMD EPYC).", "r²SCAN single point, 9 runs (10 atoms): from 10 s (192 k-points, light settings) to 53 s (432 k-points) on 4 vCPUs (Intel Xeon), summing to 3.9 min.", "r²SCAN single point, 3 runs (20 atoms, spin-polarised, light settings): from 9 s (98 k-points) to 21 s (100 k-points) on 16 vCPUs, summing to 44 s.", "r²SCAN relaxation, 2 runs (10 atoms, 5 steps): 9 s (196 k-points) and 10 s (432 k-points) on 16 vCPUs (AMD EPYC).", "r²SCAN single point with band energies (10 atoms, 256 k-points, bands at 115 k-points): 5 s on 16 vCPUs (AMD EPYC).", "r²SCAN single point with density of states (10 atoms, 147 k-points, 1,176-point k-mesh for the density of states): 11 s on 16 vCPUs (Intel Xeon).", "r²SCAN+SOC single point with density of states (10 atoms, 147 k-points, 1,176-point k-mesh for the density of states): 21 s on 16 vCPUs (AMD EPYC).", "Together these used 43 vCPU-minutes."]}}